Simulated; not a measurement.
{"formula": "Ag2U3Se8", "space_group": "P-1", "property": "magnetic ordering temperature, exchange couplings and magnons", "method": {"name": "r²SCAN+rVV10 fit to collinear orders' energies, with a classical Monte Carlo", "program": "The DFT code and UppASD 6.0.2", "known_error": "Our tests had too few crystals with such spins to give its error."}, "notes": ["These values belong to the calculated collinear order, which may well not be the real one, and another order would have others.", "The couplings are from the energies of collinear orders, with the relaxed crystal held. 23 runs were made, in cells of up to 52 atoms. The k-meshes have 30 to 60 points.", "The Curie–Weiss temperature is much rougher than an ordering temperature, and can have the wrong sign where couplings compete.", "An element's sites are numbered as they come in the structure.", "The remaining notes are on the crystal's structure and ground state.", "A partly filled 5f shell has several states in r²SCAN, and a calculation can end in one that is up to 0.1 eV per atom above the lowest, with another gap and another ranking of the magnetic orders. An order of the 5f electrons can distort a crystal far more here than it really does: in our tests it strained a cubic one by 3.5%.", "The ground state's moments on uranium are the spins alone, without the orbital moments that spin–orbit coupling brings. The real moments on uranium, and their order, may be quite different, or they may vanish.", "r²SCAN puts the filled 5f levels of uranium too high and the empty ones too low, so the real gap may be much wider than r²SCAN's.", "r²SCAN+rVV10 can choose the wrong magnetic order, or give one to a crystal that really has none."], "structure": {"cell": {"a": 7.238, "b": 7.728, "c": 7.982, "alpha": 62.14, "beta": 73.81, "gamma": 69.03}, "sites": [["Ag", "2i", 0.019, 0.4713, 0.3292], ["U", "1a", 0, 0, 0], ["U", "2i", 0.4805, 0.2581, 0.7451], ["Se", "2i", 0.2167, 0.1511, 0.6383], ["Se", "2i", 0.241, 0.1335, 0.1115], ["Se", "2i", 0.2881, 0.6637, 0.6074], ["Se", "2i", 0.2941, 0.6462, 0.0931]], "relaxed_in": "r²SCAN+rVV10", "starting_structure": "a calculated one from the Alexandria database"}, "values": {"curie_temperature_K": null}, "ground_state": {"method": "r²SCAN+rVV10", "program": "dft", "energy_above_hull_meV_per_atom": 81, "magnetic_order": "ferrimagnetic"}, "notes_on_the_results": {"notes": ["Because of the f moments of U, none of the figures below is given as a value.", "They are fitted to E = −Σ J e·e over pairs of unit vectors, so a positive J favours parallel spins. There are 16 couplings, out to 7.8 Å, which take in those of longer bonds. Of the couplings, 4 are too small to tell from none, and taken as none. The fit misses the energies by 1.0 meV per spin, where those energies span 51 meV per spin. With only 7 of the couplings it misses by 3.0, so the others may be standing in for something else, and the results are rough. The spins are U1 1.2 and U2 1.4 μB, as their shares of the net moment when all are parallel. In this method it is a metal, whose couplings can reach much further than these cells show, so the fit is rougher than an insulator's. Spin–orbit coupling is left out, and the functional describes the f moments of U badly, so what follows may be far from the truth. One of the orders lies 3.4 meV per spin below the calculated order.", "The chief couplings in meV, each with the first atom's number of such neighbours and how their spins lie: U2–U2 +46.1 (1 at 3.98 Å, parallel), +13.4 (1 at 4.15 Å, parallel), −3.2 (2 at 7.24 Å, parallel), −8.3 (1 at 7.66 Å, parallel), −3.8 (2 at 7.73 Å, parallel), −13.8 (1 at 7.78 Å, parallel); U1–U2 −5.6 (2 at 4.17 Å, opposed), −3.3 (2 at 4.17 Å, opposed), +1.0 (2 at 6.76 Å, opposed), +2.4 (2 at 7.31 Å, opposed); U1–U1 +10.8 (2 at 7.24 Å, parallel), +14.4 (2 at 7.73 Å, parallel).", "All of one atom's couplings add up to: U1 +61.4, U2 +28.8 meV. In such a sum each counts as positive where it favours this order. In the model, parallel spins lie 7.4 meV per spin above this order, with the structure held.", "Cooled in UppASD, the model ends in a spiral or canted state, 17 meV per spin below this order. That gain is 45.7% of the cooled state's energy. In that state the U1–U2 pairs at 4.17 Å that are opposed in this order have a mean cosine of −0.09, and the U2–U2 pairs at 7.78 Å that are parallel in this order have a mean cosine of −0.95.", "In a classical Monte Carlo (UppASD) the cooled state orders at 137 K, against 323 K in mean field. That state isn't the collinear order that was calculated. Pairs with the small moments of U1 carry 34% of the couplings. Such moments change their size as they turn, which the model leaves out, so the temperatures are rough. The Curie–Weiss temperature is +89 K. In a ferrimagnet the Curie–Weiss temperature describes only the susceptibility far above the transition, and says little about the transition itself.", "With the same couplings, quantum spins that all had one S would have mean-field and Curie–Weiss temperatures (S + 1)/S times as large as these classical ones. But the model's moments differ in size, and if the real spins do too, no such factor holds.", "The remaining notes are on the crystal's structure and ground state.", "The crystal's relaxation began in space group C2/m with 13 atoms in the primitive cell, and didn't keep that symmetry."]}, "run_times": {"this_property": ["r²SCAN+rVV10 single point, 23 runs (spin-polarised): from 2.0 min (26 atoms, 60 k-points) to 11 min (52 atoms, 30 k-points) on 16 vCPUs (Intel Xeon), summing to 1.8 h.", "UppASD, classical Heisenberg Monte Carlo temperature scan with the model's ground state (6 spins and 36 couplings per cell, supercells of some thousands of spins): 18 s on 16 vCPUs (Intel Xeon).", "Together these used 28 vCPU-hours."]}}